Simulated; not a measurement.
{"title": "The resistivity that dilute O adds to Al3Ir", "method": "Plane-wave PAW DFT in our DFT code, at 570 eV with a Fermi–Dirac smearing of 0.1 eV. In a small cell of 64 sites, r²SCAN relaxed each defect from one or more shaken starts with no symmetry, and the lowest end was searched for lower electronic and magnetic states in each functional but LAK, which is run without spin, and only where r²SCAN finds no moment. A moment that gains under 0.01 eV is dropped. That form, and up to two within 0.2 eV of it, were then relaxed with their symmetry held in a large cell of 192 sites at the crystal's own lattice, which chose between them. The resistivity is that of a lone defect in the infinite metal, to all orders in the large cell's self-consistent potential (on 3×3×3 k-points), and is averaged over its equivalent sites and orientations. One at.% is one defect for each 100 of the crystal's atoms. At the Al site 2b, a separate search in that small cell began with the guest in holes beside the empty site, or in the place of an unlike neighbour that had moved onto it. A few of its lowest new ends were further starts, and were ranked in the large cell too. One is taken if it's lower by about 0.02 eV or more. PBEsol, RPBE and LAK take the same structure, scaled to their own volume of the crystal. It's the cold, dilute limit, with no phonons, clusters or Kondo effect, and with no spin–orbit coupling unless that is named.", "our tests": "In our r²SCAN tests on about ten symmetric defects in six good metals, a denser mesh or a smearing of 0.04 eV changed the resistivity by at most 2%, and a cell of half the size by at most 4% (or 5% for one very weak scatterer). On 28 impurities' places, about twice as many fresh starts of the same kinds found nothing lower by more than about 0.01 eV, but other kinds of start often did. The functionals' spread is no bound on the error. Every guest between the sites also had a separate search, which began with it in a host atom's place. That found a lower form for about one in twelve, all in compounds, and their records give that form or tell of it. About half of all the guests between the sites also had a wider search in VASP, which led to a form lower than ours for about 4% of them, so some of the rest probably have one too. Where H, B, C, N, O, F, P, S, Cl or Ar stands for a host atom, it was also searched from farther off that site. That found a lower form or pair at about one site in five, as their records say. Other guests had that search only in a few roomy hosts. About 600 of the searched sites also had a wider search in VASP, which led to a still lower form or pair at about 4% of them, so some of the rest probably have one too.", "lab check": "This method passed its lab check on elemental metals. The main method differed from the measured residual resistivities of 67 solutes and vacancies, in 12 elemental metals, by 30% on average, where our limit for passing is 35%. The 6 vacancies were off by a factor of 1.6 on average (5 too high), and the 12 solutes in cobalt by a factor of 1.6 on average (11 too low). The worst was a magnetic solute, too low by a factor of 4.9 in r²SCAN, but within a quarter in three other functionals. The main method differed from 6 less certain values, among them Ru's only two, by a factor of 2.3 on average. We found no measurement for Rh, Ir or a compound.", "host": {"formula": "Al3Ir", "structure": "space group P6_3/mmc", "space group": "P6_3/mmc (194)", "a, b and c in r²SCAN, Å": [4.272, 4.272, 7.746], "note": "In our separate runs, at a narrower smearing, this cold crystal has imaginary harmonic phonons in PBEsol and RPBE, though not in r²SCAN."}, "defects": [{"defect": "O between the sites", "the added resistivity in the dilute limit, in µΩ·cm per at.%, as a mean over directions": {"r²SCAN": 18.3, "PBEsol": 17.6, "RPBE": 17.1, "LAK": 18.0}, "the methods' range, as % of their mean": 7, "that resistivity along each axis, in r²SCAN": {"a": 16.4, "c": 22.1}, "that resistivity from the small cell, in r²SCAN": {"relaxed": 20.1, "relaxed, with spin–orbit coupling": 23.1}, "the relaxed defect, in r²SCAN": {"nearest atoms' distances from it, Å (and those of their sites in the perfect crystal)": ["2 Al at 1.84 (2.05)", "2 Al at 1.95 (2.01)"], "largest move of a host atom, Å": 0.21, "swelling of the crystal at a fixed number of sites, Å³, from the stress": 6.1, "Bader charge, e": -1.89, "host atoms' median Bader charges, e": {"Ir": -5.95}}, "search": {"starts": 7, "of which ended in this form": 6, "next lowest ends, in r²SCAN": [{"eV higher, in the small cell": 2.18, "nearest atoms": {"Al": 3, "Ir": 1}, "shortest distance, Å": 1.78}]}}, {"defect": "O bound to a vacancy on the Al site 2b", "the added resistivity in the dilute limit, in µΩ·cm per at.%, as a mean over directions": {"r²SCAN": 40.9, "PBEsol": 33.4, "RPBE": 33.2, "LAK": 40.0}, "the methods' range, as % of their mean": 21, "that resistivity along each axis, in r²SCAN": {"a": 36.9, "c": 48.8}, "that resistivity from the small cell, in r²SCAN": {"relaxed": 66.0, "with the host's atoms left on their sites": 153.0, "relaxed, with spin–orbit coupling": 73.1}, "the relaxed defect, in r²SCAN": {"nearest atoms' distances from it, Å (and those of their sites in the perfect crystal)": ["1 Al at 1.84 (2.06)", "3 Al at 1.84 (2.52)"], "largest move of a host atom, Å": 0.69, "distance from the site's middle, Å": 1.81, "swelling of the crystal at a fixed number of sites, Å³, from the stress": 4.2}, "search": {"starts": 7, "of which ended in this form": 1, "next lowest ends, in r²SCAN": [{"eV higher, in the large cell": 2.37, "nearest atoms": {"Al": 2}, "shortest distance, Å": 1.78}]}, "doubts": ["Some of these results are doubtful; see the notes after them."], "notes_on_the_results": {"doubts": ["The small cell's value is 61% higher, so the large one's may not have converged.", "A host atom has moved 0.69 Å from its site, so the method is less reliable for it.", "Its r²SCAN energy of formation is about 1.0 eV lower than in the small cell, and so may not have converged.", "Even the large cell's outer half moves by 0.04 Å (rms), where under 0.01 is usual, so the defect's resistivity and energy may depend on the cell."]}}, {"defect": "O bound to a vacancy on the Al site 4f", "the added resistivity in the dilute limit, in µΩ·cm per at.%, as a mean over directions": {"r²SCAN": 66.6, "PBEsol": 54.5, "RPBE": 54.3, "LAK": 64.4}, "the methods' range, as % of their mean": 21, "that resistivity along each axis, in r²SCAN": {"a": 61.5, "c": 76.7}, "that resistivity from the small cell, in r²SCAN": {"relaxed": 42.9, "with the host's atoms left on their sites": 143.0, "relaxed, with spin–orbit coupling": 49.1}, "the relaxed defect, in r²SCAN": {"nearest atoms' distances from it, Å (and those of their sites in the perfect crystal)": ["1 Al at 1.85 (2.09)", "1 Al at 1.87 (1.95)", "2 Al at 1.88 (2.30)"], "largest move of a host atom, Å": 0.73, "distance from the site's middle, Å": 2.01, "swelling of the crystal at a fixed number of sites, Å³, from the stress": 3.6, "Bader charge, e": -1.89, "host atoms' median Bader charges, e": {"Ir": -5.89}}, "search": {"starts": 6, "of which ended in this form": 3, "next lowest ends, in r²SCAN": [{"eV higher, in the small cell": 0.98, "nearest atoms": {"Al": 4}, "shortest distance, Å": 1.84}, {"eV higher, in the small cell": 2.69, "nearest atoms": {"Al": 4}, "shortest distance, Å": 1.85}, {"eV higher, in the small cell": 3.47, "nearest atoms": {"Al": 4}, "shortest distance, Å": 1.82}]}, "doubts": ["Some of these results are doubtful; see the notes after them."], "notes_on_the_results": {"doubts": ["The small cell's value is 36% lower, so the large one's may not have converged.", "A host atom has moved 0.73 Å from its site, so the name says only how the defect began, and the method is less reliable for it.", "Its r²SCAN energy of formation is about 0.9 eV lower than in the small cell, and so may not have converged."]}}, {"defect": "O bound to a vacancy on the Ir site", "the added resistivity in the dilute limit, in µΩ·cm per at.%, as a mean over directions": {"r²SCAN": 91.9, "PBEsol": 72.7, "RPBE": 76.0, "LAK": 91.2}, "the methods' range, as % of their mean": 23, "that resistivity along each axis, in r²SCAN": {"a": 90.4, "c": 94.9}, "that resistivity from the small cell, in r²SCAN": {"relaxed": 80.6, "with the host's atoms left on their sites": 84.6, "relaxed, with spin–orbit coupling": 90.3}, "the relaxed defect, in r²SCAN": {"nearest atoms' distances from it, Å (and those of their sites in the perfect crystal)": ["1 Al at 1.86 (1.76)", "1 Al at 1.87 (1.93)", "1 Al at 1.91 (1.90)", "1 Al at 2.02 (2.48)"], "largest move of a host atom, Å": 0.67, "distance from the site's middle, Å": 2.2, "swelling of the crystal at a fixed number of sites, Å³, from the stress": -3.5}, "search": {"starts": 6, "of which ended in this form": 4, "next lowest ends, in r²SCAN": [{"eV higher, in the small cell": 0.23, "nearest atoms": {"Al": 4}, "shortest distance, Å": 1.86}, {"eV higher, in the small cell": 0.82, "nearest atoms": {"Al": 4}, "shortest distance, Å": 1.84}]}, "doubts": ["Some of these results are doubtful; see the notes after them."], "notes_on_the_results": {"doubts": ["A host atom has moved 0.67 Å from its site, so the name says only how the defect began, and the method is less reliable for it.", "Its r²SCAN energy of formation is about 0.4 eV lower than in the small cell, and so may not have converged.", "Even the large cell's outer half moves by 0.04 Å (rms), where under 0.01 is usual, so the defect's resistivity and energy may depend on the cell."]}}], "series": ["The resistivity of O between the sites in conductors for wiring", "The resistivity of foreign atoms between the sites of Al3Ir", "The resistivity of O in place of an atom in conductors for wiring", "The resistivity of foreign atoms on the Al site 2b of Al3Ir", "The resistivity of foreign atoms on the Al site 4f of Al3Ir", "The resistivity of foreign atoms on the Ir site of Al3Ir"], "structures, in r²SCAN": {"crystal": {"primitive vectors, Å": [[4.2717, 0.0, 0.0], [-2.1359, 3.6994, 0.0], [0.0, 0.0, 7.7458]], "atoms, Å": ["Al 0 0 1.9365", "Al 0 0 5.8094", "Al 0 2.4663 4.4909", "Al 2.1359 1.2331 0.618", "Al 2.1359 1.2331 3.2549", "Al 0 2.4663 7.1278", "Ir 0 2.4663 1.9365", "Ir 2.1359 1.2331 5.8094"], "supercell, in primitive vectors": [[2, 4, 0], [-4, -2, 0], [0, 0, 2]]}, "O between the sites": {"place in the crystal, Å": [-0.338, 0.585, 0.0], "nearest atoms, from there": ["O 0 0 0", "Al 0.348 -0.525 1.731", "Al 0.281 -0.564 -1.731", "Al -1.805 0.56 0.499", "Al 0.418 1.843 -0.499", "Al 2.623 0.662 0.625", "Al -1.885 -1.941 -0.625", "Ir -1.944 0.671 -2.089", "Ir 0.391 2.019 2.089", "Al 2.505 -1.831 -0.608", "Al 0.333 -3.085 0.608", "Ir 2.509 0.648 -1.948", "Ir -1.815 -1.849 1.948", "Ir 2.478 -1.804 1.942", "Ir 0.324 -3.048 -1.942", "Al -1.719 0.651 3.183", "Al 0.295 1.814 -3.183", "Al -1.793 3.086 1.88", "Al -1.776 3.096 -1.88", "Al 2.406 0.665 3.251", "Al -1.779 -1.751 -3.251", "Al -3.937 1.865 -0.642", "Al 0.353 4.342 0.642", "Al 2.419 -1.776 -3.231", "Al 0.328 -2.983 3.231", "Al 2.466 3.104 -1.933", "Al -3.921 -0.584 1.933"]}, "O bound to a vacancy on the Al site 2b": {"place of the site that lost its atom, Å": [0.0, 0.0, 1.936], "nearest atoms, from there": ["O 0 0 -1.814", "Al -1.537 0.888 -1.314", "Al 1.537 0.888 -1.314", "Al 0 -1.775 -1.314", "Ir 2.259 -1.304 -0.004", "Ir 0 2.609 -0.004", "Ir -2.259 -1.304 -0.004", "Al -2.034 1.174 1.198", "Al 2.034 1.174 1.198", "Al 0 -2.349 1.198", "Al 2.119 -1.223 2.523", "Al 0 2.447 2.523", "Al -2.119 -1.223 2.523", "Al 0 0 -3.651", "Al 2.332 -1.346 -2.586", "Al 0 2.693 -2.586", "Al -2.332 -1.346 -2.586", "Al 0 0 3.846", "Al 2.191 3.649 -0.077", "Al 2.064 -3.722 -0.077", "Al -4.255 0.073 -0.077", "Al 4.255 0.073 -0.077", "Al -2.191 3.649 -0.077", "Al -2.064 -3.722 -0.077", "Ir -2.129 1.229 3.847", "Ir 2.129 1.229 3.847", "Ir 0 -2.459 3.847", "Ir -2.16 1.247 -3.91", "Ir 2.16 1.247 -3.91", "Ir 0 -2.494 -3.91"]}, "O bound to a vacancy on the Al site 4f": {"place in the crystal, Å": [0.0, 2.466, 4.491], "nearest atoms, from there": ["O 1.637 0.945 -0.692", "Al -1.566 -0.904 -0.924", "Al 1.632 -0.924 -0.93", "Al 0.016 1.876 -0.93", "Al 0.014 0.008 2.431", "Al 0.021 -2.34 1.033", "Al -2.016 1.188 1.033", "Al 2.055 1.187 1.093", "Ir -0.065 -0.037 -2.789", "Ir -2.229 -1.287 1.419", "Ir 2.275 -1.32 1.448", "Ir -0.005 2.63 1.448", "Al -0.011 -2.501 -2.381", "Al -2.171 1.241 -2.381", "Al 2.159 1.246 -2.46", "Al -4.15 -0.057 -0.064", "Al -2.124 -3.565 -0.064", "Al 2.155 -3.584 -0.046", "Al -2.027 3.658 -0.046", "Al 2.038 3.752 -0.019", "Al 4.268 -0.111 -0.019", "Al 2.071 -1.229 -3.727", "Al -0.029 2.408 -3.727", "Al -2.132 -1.231 -3.753", "Al -2.08 -1.201 3.893", "Al 2.094 -1.217 3.91", "Al -0.007 2.422 3.91"]}, "O bound to a vacancy on the Ir site": {"place in the crystal, Å": [0.0, 2.466, 1.936], "nearest atoms, from there": ["Al 0.107 -0.025 1.894", "Al -1.84 1.086 -0.063", "Al 0 -2.171 -0.073", "Al -0.334 0.103 -2.161", "O 1.403 0.498 -1.622", "Al 1.974 1.125 0.04", "Al -2.173 -1.253 1.388", "Al -0.012 2.543 1.345", "Al 2.135 -1.261 -1.485", "Al 2.284 -1.318 1.272", "Al -2.29 -1.357 -1.329", "Al -0.076 2.719 -1.362", "Al 2.032 1.103 -3.441", "Ir -4.206 -0.011 0.008", "Ir 2.076 3.667 0.006", "Ir -2.145 -3.653 0.013", "Ir 2.153 -3.689 -0.005", "Al 0.045 -2.356 -3.568", "Ir -2.131 3.712 0.015", "Ir 4.284 -0.025 0.005", "Al -2.073 1.194 3.7", "Al -0.021 -2.393 3.726", "Al 2.073 1.217 3.75", "Al -2.12 1.245 -3.883", "Ir 2.166 -1.248 3.859", "Ir -2.17 -1.22 -3.889", "Ir -0.014 2.507 -3.907"]}}, "run_times": ["r²SCAN relaxation of the perfect crystal in our DFT code (8 atoms): 17 s on 8 vCPUs (Intel Xeon).", "r²SCAN relaxations from several starts, without symmetry, in our DFT code, 5 runs (64 to 65 atoms): 213 to 1,338 s each on 16 vCPUs (AMD EPYC, Intel Xeon, Intel Xeon Platinum 8488C).", "r²SCAN search for lower electronic states in our DFT code, 4 runs (64 to 65 atoms): 195 to 815 s each on 16 vCPUs (AMD EPYC, Intel Xeon 6975P-C).", "PBEsol stresses of the perfect crystal, for its volume, in our DFT code (8 atoms): 14 s on 8 vCPUs (AMD EPYC).", "PBEsol search for lower electronic states in our DFT code, 4 runs (64 to 65 atoms): 99 to 304 s each on 16 vCPUs (AMD EPYC, Intel Xeon Platinum 8488C).", "RPBE stresses of the perfect crystal, for its volume, in our DFT code (8 atoms): 41 s on 8 vCPUs (Intel Xeon).", "RPBE search for lower electronic states in our DFT code, 4 runs (64 to 65 atoms): 129 to 390 s each on 16 vCPUs (AMD EPYC, Intel Xeon).", "r²SCAN relaxation in our DFT code, 5 runs (192 to 193 atoms): 219 to 1,254 s each on 16 vCPUs (AMD EPYC, Intel Xeon 6975P-C).", "r²SCAN residual resistivity in our DFT code, 11 runs (64 to 193 atoms): 142 to 1,079 s each on 16 vCPUs (AMD EPYC, Intel Xeon).", "PBEsol residual resistivity in our DFT code, 4 runs (192 to 193 atoms): 308 to 737 s each on 16 vCPUs (AMD EPYC, AMD EPYC 9755, Intel Xeon).", "RPBE residual resistivity in our DFT code, 4 runs (192 to 193 atoms): 219 to 560 s each on 16 vCPUs (AMD EPYC, AMD EPYC 9755, Intel Xeon 6975P-C).", "LAK stresses of the perfect crystal, for its volume, in our DFT code (8 atoms): 46 s on 8 vCPUs (AMD EPYC).", "LAK residual resistivity in our DFT code, 4 runs (192 to 193 atoms): 319 to 671 s each on 16 vCPUs (AMD EPYC, AMD EPYC 9755, Intel Xeon 6975P-C).", "r²SCAN+SOC residual resistivity in our DFT code, in which at least one calculation stopped for want of memory, 3 runs: 4 to 138 s each on 16 vCPUs (AMD EPYC 9R45, Intel Xeon, Intel Xeon 6975P-C).", "r²SCAN+SOC residual resistivity in our DFT code, 3 runs (64 to 65 atoms): 40 to 64 s each on one H100.", "r²SCAN single point on the perfect supercell in our DFT code, 2 runs (64 to 192 atoms): 21 to 31 s each on 16 vCPUs (AMD EPYC).", "PBEsol single point on the perfect supercell in our DFT code (192 atoms): 37 s on 16 vCPUs (AMD EPYC).", "RPBE single point on the perfect supercell in our DFT code (192 atoms): 35 s on 16 vCPUs (AMD EPYC).", "r²SCAN stresses of the perfect crystal, for its volume, in our DFT code (8 atoms): 36 s on 8 vCPUs (AMD EPYC).", "r²SCAN+SOC residual resistivity in our DFT code (64 atoms): 685 s on 16 vCPUs (AMD EPYC)."]}